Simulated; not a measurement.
{"formula": "Ca(OH)Cl", "space_group": "P6_3mc", "property": "elastic stiffness", "method": {"name": "r²SCAN, from the stresses under strains of about 1% with the atoms relaxed, at 0 K", "program": "dft", "known_error": "In our tests of r²SCAN on semiconductors and insulators without moments, the bulk modulus was typically 6% from the measured one (167 crystals), and the shear modulus 4%, mostly too high (57)."}, "notes": ["The constants are the independent ones, in Voigt's notation, with x along a and y in the plane of a and b.", "The first three moduli are a polycrystal's, as Hill's means of Reuss's and Voigt's bounds, and they give the sound speeds and the Debye temperature. The hydrostatic bulk modulus is a single crystal's, in the limit of zero pressure. The minimum conductivity is Cahill's estimate of what vibrations alone would carry in the same solid fully disordered, at high temperature, and isn't the crystal's.", "An elastically stable crystal can still have unstable vibrations.", "The remaining notes are on the crystal's structure and ground state.", "The gap in r²SCAN is typically 20 to 30% too narrow, by our tests."], "values": {"bulk_modulus_GPa": 46.0, "shear_modulus_GPa": 22.0, "young_modulus_GPa": 56.9, "poisson_ratio": 0.29, "elastically_stable": true, "elastic_constants_GPa": {"C11": 87.9, "C12": 37.4, "C13": 30.0, "C33": 56.4, "C44": 20.6}, "density_g_per_cm3": 2.42, "hydrostatic_bulk_modulus_GPa": 44.6, "bulk_modulus_bounds_GPa": [44.6, 47.4], "shear_modulus_bounds_GPa": [21.7, 22.3], "universal_anisotropy_index": 0.19, "bulk_over_shear_modulus": 2.09, "young_moduli_along_x_y_z_GPa": [65.6, 65.6, 42.0], "linear_compressibilities_along_x_y_z_per_TPa": [5.01, 5.01, 12.4], "longitudinal_sound_speed_km_per_s": 5.58, "transverse_sound_speed_km_per_s": 3.01, "mean_sound_speed_km_per_s": 3.36, "debye_temperature_K": 399, "minimum_lattice_thermal_conductivity_W_per_m_K": 1.0}, "structure": {"cell": {"a": 3.866, "c": 9.81}, "sites": [["Ca", "2b", "1/3", "2/3", 0], ["O", "2a", 0, 0, 0.0667], ["H", "2a", 0, 0, 0.1652], ["Cl", "2b", "1/3", "2/3", 0.3164]], "relaxed_in": "r²SCAN", "starting_structure": "a calculated one from the Materials Project"}, "ground_state": {"method": "r²SCAN", "program": "dft", "energy_above_hull_meV_per_atom": 0, "magnetic_order": "none"}, "run_times": {"this_property": ["r²SCAN relaxation in a fixed cell for the elastic constants, 3 runs (8 atoms, 192 k-points): from 13 s (4 steps) to 15 s (5 steps) on 4 vCPUs (AMD EPYC), summing to 41 s.", "r²SCAN relaxation in a fixed cell for the elastic constants, 2 runs (8 atoms, 192 k-points): 9 s (5 steps) and 11 s (4 steps) on 16 vCPUs (AMD EPYC).", "Together these used 8.1 vCPU-minutes."]}}